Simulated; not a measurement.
{"formula": "Si3P4", "space_group": "P-43m", "property": "point defect", "of": {"defect": "Si on P's site"}, "method": {"name": "r²SCAN supercell at one k-point, searched from several starting structures in PBEsol, corrected for its size, and set against HSE06's band edges", "program": "VASP 6.6.1, with our DFT code for the band edges and the permittivity, and pydefect 0.10.1 for the correction"}, "caution": "Some of these results are doubtful; see the notes after them.", "values": {"host_band_gap_eV": 1.02, "stable_charges": [1, 0], "transition_levels": [{"charges": "+1/0", "above_valence_band_eV": 0.54, "below_conduction_band_eV": 0.47}], "formation_energy_with_fermi_level_at_valence_band_top_eV": {"+3": 1.8, "+2": 1.18, "+1": 0.82, "0": 1.36, "-1": 2.62}, "formation_energy_with_fermi_level_in_mid_gap_eV": 1.32, "growth_for_these_energies": {"favours_the_defect": "most", "chemical_potentials_from_elements_at_0_K_eV": {"Si": -0.25, "P": -0.11}, "in_equilibrium_with": ["the phases into which the crystal would decompose, in its place", "solid SiP from the Materials Project", "solid SiP₂ from the Materials Project"]}, "unpaired_electrons": {"+1": 0, "0": 1}}, "structure": {"cell": {"a": 5.083}, "sites": [["Si", "3c", 0, 0.5, 0.5], ["P", "4e", 0.2274, 0.2274, 0.2274]], "relaxed_in": "r²SCAN", "starting_structure": "a calculated one from the Alexandria database"}, "ground_state": {"method": "r²SCAN", "program": "our DFT code", "energy_above_hull_meV_per_atom": 31, "magnetic_order": "none"}, "notes_on_the_results": {"notes": ["Charges from +3 to −1 were calculated, in a supercell of 56 atoms whose images lie 10.2 Å apart. There, at one mean-value k-point, away from Γ, VASP relaxed 16 defect structures with PBEsol, and then, with r²SCAN, the best at each charge that the defect held. A relaxation stops, often at its first step in the second functional, once it is predicted to gain under 4 meV more in the first or 8 meV in the second, and that gain is counted. One that runs out of steps may have up to 50 meV left. The size correction (after Kumagai and Oba) uses a static permittivity of 13.1.", "Aligned by the mean electrostatic potential, HSE06's valence-band top lies 0.31 eV below r²SCAN's, and its conduction-band bottom 0.08 eV above r²SCAN's, whose gap is 0.63 eV with the supercell's settings. Unless it is said below, a deep level stays put while those edges move, so its depth changes by that edge's shift.", "No negative state was found to be stable in the gap (though the crossing (0/−1) lies only 0.24 eV inside the conduction band).", "At a charge of 0, with one unpaired electron and 43% of the atoms' spin on one Si, it has 3 Si at 2.35 Å, where P had 3 Si at 2.27 Å. At a charge of +1, it has 3 Si at 2.42 Å and 3 P at 2.88 Å, where P had 3 Si at 2.27 Å, and lies 0.4 Å off the site.", "These energies put the crystal 31 meV per atom above its competing phases of other formulas, so it is taken as level with them, which narrows the chemical potentials' range or fixes them.", "At a charge of +3, +2 and −1, where it isn't stable, the last carriers may be the band's own, which only so small a cell holds near the defect. Only the nearest neighbours are listed, so longer bonds may be left out.", "The remaining notes are on the crystal's structure and ground state.", "At its size, the gap in r²SCAN is typically 20 to 40% too narrow, by our tests, and can be under half the real one."], "on_the_method": {"known_error": "This sort of defect wasn't checked systematically, but donors' levels deeper than 0.1 eV were 0.4 eV from measured ones on average, and anion vacancies' 0.6 eV; formation energies were 0.5 eV off for Schottky and Frenkel pairs, nearly all in halides, and a like calculation of neutral oxygen vacancies was 0.8 eV off."}}, "run_times": {"this_property": ["Our DFT code, r²SCAN single point (7 atoms, 5×5×5 k-mesh): 3 s on 4 vCPUs (Intel Xeon 6975P-C).", "Our DFT code, HSE06 single point with band energies (7 atoms, 108 k-points, bands at 2 k-points): 15 s on 16 vCPUs (AMD EPYC).", "Our DFT code, r²SCAN single point with band energies (7 atoms, 128 k-points, bands at 4 k-points): 4 s on 4 vCPUs (AMD EPYC).", "Our DFT code, r²SCAN DFPT Γ-point phonons, permittivity and Born charges with their ground state (7 atoms, 500 k-points, 14×14×14 k-mesh for the density and further k-points of its own for the field's response): 45 s on 16 vCPUs (AMD EPYC).", "pydefect, finite-size charge corrections, 17 runs: 2 to 3 s each on 4 vCPUs (AMD EPYC), summing to 38 s.", "Its runs, timed or not, include those on the perfect crystal, and any on an element, but not those behind its hull of competing phases."]}}